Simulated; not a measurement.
{"material": "amorphous Ti₀.₈Ga₀.₂O₁.₉ on InGaAs₂", "family": "amorphous insulators on silicon, germanium and other cubic channels", "design": {"channel": "InGaAs2", "host": "Ti", "guest": "Ga", "share": 0.2, "nitrogen": 0}, "what": "one periodic stack of amorphous Ti₀.₈Ga₀.₂O₁.₉ and InGaAs₂(001), with two interfaces", "formula": "Ga34In24Ti40As40O107", "method": "A stack is periodic, with two abrupt interfaces on InGaAs₂(001), and has no native oxide, interlayer, hydrogen or fixed charge. Both of the channel's faces end in Ga and In. The insulator has just enough extra anions to take the electrons of the faces' cut bonds. The channel is an unstrained, ordered cell of eight atoms, and not a random alloy. The insulator was melted and quenched between the faces by the learned potential PET-MAD, with every mass set to 25 u, under restraints that keep the channel whole, its back bonds free of anions, the anions apart and the film unpolarised. Then r²SCAN relaxed it for up to about eight steps at one k-point, with the channel's inner planes held, and lined up the two sides by the potentials at their atoms. The insulator's edges are medians over 6 cells of the glass alone, which PET-MAD quenched and r²SCAN relaxed. They are from PBE0 with 1/ε∞ of exact exchange, in one snapshot of PET-MAD's zero-point and 300 K vibrations. The channel's edges are HSE06's at r²SCAN's lattice, with the valence edge raised as spin–orbit coupling raises r²SCAN's. The code is our DFT code, but for the channel's lattice and spin–orbit shift and the glass's ε∞, which are VASP's.", "check_against_measurements": {"summary": "This method failed its check, against internal photoemission from one group on 12 channels and photoemission from seven groups on silicon. Between channels, a change in the insulator's conduction edge over the channel's valence edge was 0.68 eV off (root mean square), where 0.5 was allowed and predicting no change gives 0.70. A change of insulator was 0.69 eV off for electrons, against 0.64, and 0.87 for holes, against 0.92. Without silica, both were about twice as far off as predicting no change. Against internal photoemission, the conduction edges of insulators other than silica lay 0.5 eV too low on silicon, on average, and 0.5 eV too high on germanium. Barriers for holes were 0.7 eV too high on average, and Al₂O₃'s and HfO₂'s on silicon 0.9 to 2.3 eV too high. Nine of the alloy channels weren't compared, SiGe among them. The channel's gap, which the barrier for electrons subtracts, is unchecked, as are the density, the permittivity and the bonds.", "properties": {}}, "caveats": ["The potential feels no long-range field, and it sets where the ions near the interface end up, and so the interface's dipole. Melting eight pairs again in r²SCAN moved their mean barriers by up to 0.7 eV, and the standard errors leave that out.", "A stack has a gap if r²SCAN gives it over 0.3 eV at its one k-point. The others are averaged in, and the mean is unsound if they are the majority.", "By our own rule, a cell is partly crystallised if its cations' strongest Bragg peak is over half a perfect crystal's. Glassy ones have 0.15 to 0.4 of it, and some lie between.", "The hybrid's gaps of these glasses can miss those of real films by about 2 eV either way. Silica's is 9.9 eV against a measured 8.9 (Afanas'ev and Stesmans, 2000)."], "this_stack": {"electron_barrier_ev": 1.519, "hole_barrier_ev": 2.793, "r2scan_gap_at_one_k_point_ev": 1.367}, "mean_of_all_stacks": {"electron_barrier_ev": 1.596, "hole_barrier_ev": 2.717, "percent_with_a_gap": 100.0}, "partly_crystallised": false, "strongest_bragg_peak_of_the_cations": 0.192, "mean_atom_of_the_channel_faces": {"bonds_to_insulator_anions": 2.25, "bonds_to_insulator_cations": 0.312, "bonds_along_the_face": 0.0, "share_with_under_four_bonds": 0.0}, "largest_force_left_ev_angstrom": 0.397, "quench_ps": 14.1, "structure_from_learned_potential": {"lattice_angstrom": [[11.782, 0.0, 0.0], [0.0, 11.782, 0.0], [0.0, 0.0, 32.616]], "sites_fractional": [["Ga", 0.0294, 0.0378, 0.4589], ["In", 0.2193, 0.2273, 0.4576], ["Ga", 0.0082, 0.5177, 0.4463], ["In", 0.225, 0.7256, 0.4405], ["Ga", 0.5166, 0.0151, 0.445], ["In", 0.7297, 0.2238, 0.4426], ["Ga", 0.538, 0.5001, 0.4511], ["In", 0.7304, 0.7278, 0.4602], ["As", 0.1228, 0.3767, 0.4069], ["As", 0.386, 0.1412, 0.4073], ["As", 0.1079, 0.8813, 0.4046], ["As", 0.3946, 0.6168, 0.409], ["As", 0.6249, 0.3746, 0.4], ["As", 0.8942, 0.1179, 0.4055], ["As", 0.622, 0.868, 0.4082], ["As", 0.8816, 0.6391, 0.4071], ["Ga", 0.0022, 0.2527, 0.3615], ["In", 0.2544, 0.003, 0.3628], ["Ga", 0.0003, 0.7544, 0.3605], ["In", 0.2558, 0.501, 0.3612], ["Ga", 0.4992, 0.2524, 0.3595], ["In", 0.7511, 0.9954, 0.3616], ["Ga", 0.5007, 0.7505, 0.3624], ["In", 0.7603, 0.5083, 0.3602], ["As", 0.1151, 0.125, 0.3161], ["As", 0.385, 0.375, 0.3161], ["As", 0.1151, 0.625, 0.3161], ["As", 0.385, 0.875, 0.3161], ["As", 0.6151, 0.125, 0.3161], ["As", 0.885, 0.375, 0.3161], ["As", 0.6151, 0.625, 0.3161], ["As", 0.885, 0.875, 0.3161], ["Ga", 0.0, 0.0, 0.2709], ["In", 0.25, 0.25, 0.2709], ["Ga", 0.0, 0.5, 0.2709], ["In", 0.25, 0.75, 0.2709], ["Ga", 0.5, 0.0, 0.2709], ["In", 0.75, 0.25, 0.2709], ["Ga", 0.5, 0.5, 0.2709], ["In", 0.75, 0.75, 0.2709], ["As", 0.1151, 0.375, 0.2258], ["As", 0.385, 0.125, 0.2258], ["As", 0.1151, 0.875, 0.2258], ["As", 0.385, 0.625, 0.2258], ["As", 0.6151, 0.375, 0.2258], ["As", 0.885, 0.125, 0.2258], ["As", 0.6151, 0.875, 0.2258], ["As", 0.885, 0.625, 0.2258], ["Ga", 0.0, 0.25, 0.1806], ["In", 0.25, 0.0, 0.1806], ["Ga", 0.0, 0.75, 0.1806], ["In", 0.25, 0.5, 0.1806], ["Ga", 0.5, 0.25, 0.1806], ["In", 0.75, 0.0, 0.1806], ["Ga", 0.5, 0.75, 0.1806], ["In", 0.75, 0.5, 0.1806], ["As", 0.1151, 0.125, 0.1355], ["As", 0.385, 0.375, 0.1355], ["As", 0.1151, 0.625, 0.1355], ["As", 0.385, 0.875, 0.1355], ["As", 0.6151, 0.125, 0.1355], ["As", 0.885, 0.375, 0.1355], ["As", 0.6151, 0.625, 0.1355], ["As", 0.885, 0.875, 0.1355], ["Ga", 0.9979, 0.0055, 0.0897], ["In", 0.2385, 0.2617, 0.0892], ["Ga", 0.9977, 0.5001, 0.0923], ["In", 0.2453, 0.757, 0.0911], ["Ga", 0.4985, 0.0032, 0.0889], ["In", 0.7481, 0.2532, 0.0876], ["Ga", 0.4913, 0.5097, 0.0882], ["In", 0.739, 0.7566, 0.0899], ["As", 0.1057, 0.3926, 0.0419], ["As", 0.3695, 0.1254, 0.0473], ["As", 0.1235, 0.8934, 0.0451], ["As", 0.3556, 0.6261, 0.0425], ["As", 0.6185, 0.3928, 0.043], ["As", 0.8749, 0.1138, 0.0403], ["As", 0.6065, 0.8772, 0.0396], ["As", 0.8807, 0.6241, 0.0501], ["Ga", 0.0011, 0.2433, 0.0029], ["In", 0.2472, 0.0177, 0.9903], ["Ga", 0.0016, 0.7534, 0.0127], ["In", 0.1888, 0.5471, 0.986], ["Ga", 0.496, 0.2509, 0.0105], ["In", 0.7801, 0.9464, 0.9916], ["Ga", 0.4503, 0.7746, 0.0015], ["In", 0.7512, 0.525, 0.9949], ["O", 0.512, 0.6941, 0.96], ["Ti", 0.7401, 0.9796, 0.711], ["O", 0.3979, 0.5708, 0.6058], ["O", 0.4218, 0.9517, 0.8796], ["Ti", 0.0548, 0.0666, 0.6221], ["Ga", 0.5827, 0.4572, 0.868], ["O", 0.6329, 0.51, 0.6228], ["O", 0.8486, 0.8706, 0.6943], ["O", 0.3363, 0.5463, 0.9477], ["O", 0.2148, 0.7421, 0.6354], ["O", 0.6392, 0.217, 0.8129], ["Ti", 0.7484, 0.3233, 0.8217], ["O", 0.2663, 0.175, 0.6838], ["O", 0.6867, 0.1644, 0.5906], ["O", 0.0178, 0.5558, 0.8292], ["Ti", 0.5374, 0.2208, 0.5984], ["O", 0.5704, 0.011, 0.7903], ["Ga", 0.829, 0.3207, 0.9139], ["Ti", 0.8945, 0.8876, 0.5399], ["Ti", 0.4756, 0.9967, 0.7339], ["O", 0.9536, 0.981, 0.5936], ["Ga", 0.4574, 0.9858, 0.8264], ["O", 0.1362, 0.1684, 0.9785], ["O", 0.8983, 0.358, 0.8525], ["Ti", 0.9068, 0.3046, 0.6443], ["O", 0.0113, 0.4651, 0.7492], ["Ti", 0.4527, 0.6206, 0.9187], ["O", 0.3385, 0.3869, 0.6572], ["O", 0.861, 0.1779, 0.8873], ["O", 0.0866, 0.1636, 0.8865], ["Ti", 0.1875, 0.0422, 0.7022], ["Ti", 0.9184, 0.9394, 0.8005], ["O", 0.7985, 0.2886, 0.682], ["O", 0.8449, 0.6537, 0.6119], ["O", 0.3666, 0.7309, 0.8938], ["O", 0.3732, 0.944, 0.7801], ["Ti", 0.3658, 0.1228, 0.8887], ["Ti", 0.6791, 0.1324, 0.5293], ["O", 0.8522, 0.6542, 0.7753], ["O", 0.1785, 0.0809, 0.7546], ["O", 0.4056, 0.5431, 0.7581], ["O", 0.1949, 0.9463, 0.8429], ["O", 0.4785, 0.3625, 0.5814], ["O", 0.9195, 0.8428, 0.9755], ["Ti", 0.8169, 0.7839, 0.6452], ["O", 0.3541, 0.4847, 0.5236], ["O", 0.8069, 0.7964, 0.5112], ["O", 0.8628, 0.5421, 0.6931], ["O", 0.0669, 0.2988, 0.812], ["Ti", 0.9811, 0.4257, 0.8044], ["O", 0.3504, 0.8687, 0.9672], ["Ti", 0.9048, 0.663, 0.8362], ["O", 0.2116, 0.4057, 0.5911], ["O", 0.6314, 0.094, 0.474], ["O", 0.1912, 0.0467, 0.4694], ["O", 0.0591, 0.3336, 0.6596], ["O", 0.8519, 0.4204, 0.6159], ["O", 0.9172, 0.6904, 0.8976], ["Ti", 0.9704, 0.2054, 0.8414], ["Ti", 0.712, 0.0879, 0.7966], ["O", 0.4287, 0.751, 0.6878], ["O", 0.0739, 0.5554, 0.6418], ["Ti", 0.7921, 0.5498, 0.7471], ["O", 0.9618, 0.9446, 0.9032], ["Ti", 0.3465, 0.3893, 0.9295], ["Ti", 0.1724, 0.4255, 0.6468], ["O", 0.438, 0.4523, 0.8888], ["Ti", 0.5403, 0.4629, 0.7601], ["O", 0.5548, 0.2889, 0.6543], ["O", 0.1824, 0.4006, 0.9428], ["O", 0.1904, 0.9788, 0.6342], ["O", 0.5087, 0.1593, 0.9015], ["O", 0.0034, 0.0472, 0.8314], ["O", 0.7413, 0.0617, 0.6608], ["O", 0.0422, 0.6894, 0.7226], ["O", 0.1641, 0.6274, 0.5654], ["O", 0.0998, 0.6247, 0.4742], ["O", 0.4984, 0.1431, 0.7126], ["Ti", 0.0318, 0.5496, 0.7052], ["Ga", 0.1674, 0.2778, 0.5612], ["Ti", 0.1261, 0.2552, 0.9319], ["O", 0.0784, 0.6801, 0.9701], ["Ti", 0.4868, 0.4684, 0.6288], ["O", 0.7838, 0.2364, 0.508], ["O", 0.4985, 0.3693, 0.4807], ["O", 0.9149, 0.1698, 0.6173], ["O", 0.3531, 0.9723, 0.7002], ["Ga", 0.0022, 0.7916, 0.9281], ["O", 0.3522, 0.1177, 0.8322], ["O", 0.6961, 0.6937, 0.6679], ["O", 0.8462, 0.1968, 0.8035], ["O", 0.1706, 0.8749, 0.7009], ["O", 0.0113, 0.777, 0.5595], ["O", 0.7706, 0.0159, 0.5464], ["O", 0.9746, 0.9568, 0.5016], ["Ti", 0.631, 0.1454, 0.9389], ["Ti", 0.1023, 0.9997, 0.8822], ["O", 0.2863, 0.252, 0.9055], ["O", 0.7746, 0.6027, 0.8515], ["O", 0.4155, 0.1479, 0.6207], ["O", 0.9742, 0.2932, 0.9477], ["O", 0.7433, 0.6749, 0.9588], ["O", 0.2755, 0.2657, 0.5185], ["O", 0.2195, 0.8033, 0.5009], ["O", 0.5971, 0.9189, 0.7131], ["Ti", 0.4187, 0.3478, 0.5255], ["O", 0.7749, 0.9982, 0.8394], ["Ti", 0.3114, 0.0313, 0.6048], ["O", 0.7209, 0.26, 0.9499], ["O", 0.1476, 0.8502, 0.9122], ["O", 0.7671, 0.8866, 0.6105], ["Ti", 0.7746, 0.6086, 0.9113], ["O", 0.5274, 0.1872, 0.5414], ["O", 0.3004, 0.0048, 0.5507], ["O", 0.9327, 0.814, 0.8286], ["O", 0.3895, 0.9067, 0.6217], ["O", 0.7276, 0.0133, 0.9338], ["O", 0.1939, 0.4984, 0.7006], ["O", 0.5678, 0.1259, 0.9871], ["O", 0.0427, 0.0635, 0.6788], ["O", 0.8164, 0.4281, 0.7834], ["O", 0.9882, 0.7853, 0.648], ["O", 0.4251, 0.3296, 0.9695], ["Ga", 0.1056, 0.7081, 0.5225], ["Ti", 0.7781, 0.544, 0.639], ["Ti", 0.3994, 0.2414, 0.6828], ["Ti", 0.9394, 0.2914, 0.5066], ["O", 0.6332, 0.589, 0.7414], ["O", 0.4166, 0.9407, 0.4786], ["Ti", 0.6601, 0.2411, 0.7006], ["O", 0.0348, 0.1972, 0.4778], ["O", 0.6965, 0.354, 0.8751], ["O", 0.5889, 0.4453, 0.8114], ["Ti", 0.3096, 0.8645, 0.911], ["Ga", 0.2466, 0.0258, 0.7988], ["O", 0.7098, 0.1284, 0.7362], ["Ti", 0.0209, 0.8372, 0.7075], ["Ti", 0.3196, 0.8371, 0.6653], ["O", 0.4843, 0.5302, 0.6839], ["O", 0.1662, 0.1535, 0.594], ["Ti", 0.3487, 0.4801, 0.7115], ["O", 0.6279, 0.5981, 0.4762], ["O", 0.7952, 0.9633, 0.7651], ["O", 0.6059, 0.5862, 0.8987], ["Ti", 0.7977, 0.0483, 0.6085], ["O", 0.2536, 0.0337, 0.9208], ["O", 0.8163, 0.4716, 0.9353], ["O", 0.0069, 0.9087, 0.7559], ["Ga", 0.5605, 0.6692, 0.6944], ["Ti", 0.0849, 0.6999, 0.6147], ["O", 0.6337, 0.3579, 0.7332], ["Ga", 0.2865, 0.5369, 0.5694], ["O", 0.407, 0.3455, 0.7295], ["Ti", 0.2809, 0.9488, 0.5008], ["Ga", 0.8318, 0.0252, 0.8909], ["O", 0.9298, 0.4226, 0.4803], ["O", 0.0204, 0.3137, 0.5512]]}, "structure_after_r2scan": {"lattice_angstrom": [[11.782, 0.0, 0.0], [0.0, 11.782, 0.0], [0.0, 0.0, 32.616]], "sites_fractional": [["Ga", 0.0367, 0.0342, 0.4591], ["In", 0.2247, 0.2251, 0.4599], ["Ga", 0.0144, 0.5151, 0.4479], ["In", 0.2292, 0.7261, 0.4424], ["Ga", 0.5197, 0.0125, 0.4457], ["In", 0.7316, 0.2223, 0.4436], ["Ga", 0.5393, 0.4989, 0.4518], ["In", 0.7332, 0.7253, 0.4617], ["As", 0.1265, 0.374, 0.4079], ["As", 0.3889, 0.1407, 0.4086], ["As", 0.1109, 0.8803, 0.4055], ["As", 0.3965, 0.6178, 0.4099], ["As", 0.6263, 0.3732, 0.4008], ["As", 0.8963, 0.1183, 0.4064], ["As", 0.6243, 0.8654, 0.4088], ["As", 0.8857, 0.6373, 0.4088], ["Ga", 0.0027, 0.2538, 0.362], ["In", 0.2564, 0.0041, 0.3632], ["Ga", 0.0005, 0.7541, 0.361], ["In", 0.2566, 0.5018, 0.362], ["Ga", 0.5001, 0.2526, 0.3598], ["In", 0.7521, 0.9962, 0.3622], ["Ga", 0.5013, 0.7509, 0.3625], ["In", 0.7617, 0.5089, 0.361], ["As", 0.1151, 0.125, 0.3161], ["As", 0.385, 0.375, 0.3161], ["As", 0.1151, 0.625, 0.3161], ["As", 0.385, 0.875, 0.3161], ["As", 0.6151, 0.125, 0.3161], ["As", 0.885, 0.375, 0.3161], ["As", 0.6151, 0.625, 0.3161], ["As", 0.885, 0.875, 0.3161], ["Ga", 0.0, 0.0, 0.2709], ["In", 0.25, 0.25, 0.2709], ["Ga", 0.0, 0.5, 0.2709], ["In", 0.25, 0.75, 0.2709], ["Ga", 0.5, 0.0, 0.2709], ["In", 0.75, 0.25, 0.2709], ["Ga", 0.5, 0.5, 0.2709], ["In", 0.75, 0.75, 0.2709], ["As", 0.1151, 0.375, 0.2258], ["As", 0.385, 0.125, 0.2258], ["As", 0.1151, 0.875, 0.2258], ["As", 0.385, 0.625, 0.2258], ["As", 0.6151, 0.375, 0.2258], ["As", 0.885, 0.125, 0.2258], ["As", 0.6151, 0.875, 0.2258], ["As", 0.885, 0.625, 0.2258], ["Ga", 0.0, 0.25, 0.1806], ["In", 0.25, 0.0, 0.1806], ["Ga", 0.0, 0.75, 0.1806], ["In", 0.25, 0.5, 0.1806], ["Ga", 0.5, 0.25, 0.1806], ["In", 0.75, 0.0, 0.1806], ["Ga", 0.5, 0.75, 0.1806], ["In", 0.75, 0.5, 0.1806], ["As", 0.1151, 0.125, 0.1355], ["As", 0.385, 0.375, 0.1355], ["As", 0.1151, 0.625, 0.1355], ["As", 0.385, 0.875, 0.1355], ["As", 0.6151, 0.125, 0.1355], ["As", 0.885, 0.375, 0.1355], ["As", 0.6151, 0.625, 0.1355], ["As", 0.885, 0.875, 0.1355], ["Ga", 0.9983, 0.0051, 0.0901], ["In", 0.2399, 0.2604, 0.0898], ["Ga", 0.9989, 0.4987, 0.093], ["In", 0.2484, 0.7536, 0.0917], ["Ga", 0.4999, 0.002, 0.0897], ["In", 0.7511, 0.2503, 0.0876], ["Ga", 0.4933, 0.5076, 0.0892], ["In", 0.7403, 0.7558, 0.0905], ["As", 0.108, 0.3908, 0.0431], ["As", 0.3713, 0.1226, 0.0486], ["As", 0.1268, 0.8921, 0.0469], ["As", 0.3588, 0.6201, 0.0438], ["As", 0.6215, 0.3929, 0.0441], ["As", 0.8761, 0.1094, 0.0402], ["As", 0.6085, 0.876, 0.0406], ["As", 0.8819, 0.6222, 0.0512], ["Ga", 0.0063, 0.2393, 0.0051], ["In", 0.2519, 0.0113, 0.9926], ["Ga", 0.007, 0.7496, 0.0155], ["In", 0.1948, 0.5428, 0.988], ["Ga", 0.5003, 0.2481, 0.0134], ["In", 0.7844, 0.9355, 0.9933], ["Ga", 0.4548, 0.769, 0.0038], ["In", 0.7519, 0.5259, 0.9964], ["O", 0.5208, 0.6817, 0.9647], ["Ti", 0.748, 0.9753, 0.7136], ["O", 0.397, 0.5565, 0.6132], ["O", 0.4362, 0.9516, 0.8851], ["Ti", 0.0572, 0.0508, 0.6253], ["Ga", 0.5953, 0.4508, 0.8729], ["O", 0.6318, 0.5109, 0.6336], ["O", 0.8587, 0.8712, 0.695], ["O", 0.3399, 0.5438, 0.9484], ["O", 0.232, 0.73, 0.6396], ["O", 0.6523, 0.2033, 0.8211], ["Ti", 0.7559, 0.3156, 0.827], ["O", 0.2727, 0.1256, 0.6751], ["O", 0.6898, 0.1605, 0.5922], ["O", 0.0267, 0.5471, 0.8327], ["Ti", 0.5402, 0.2157, 0.598], ["O", 0.5851, 0.0027, 0.7948], ["Ga", 0.8384, 0.3155, 0.919], ["Ti", 0.9015, 0.8867, 0.5406], ["Ti", 0.491, 0.9851, 0.7399], ["O", 0.9467, 0.9789, 0.5953], ["Ga", 0.4744, 0.9821, 0.832], ["O", 0.1419, 0.165, 0.9815], ["O", 0.9087, 0.3521, 0.8546], ["Ti", 0.905, 0.3009, 0.65], ["O", 0.9987, 0.4763, 0.7512], ["Ti", 0.4624, 0.6155, 0.9217], ["O", 0.3387, 0.3677, 0.659], ["O", 0.8684, 0.1739, 0.8894], ["O", 0.0949, 0.1584, 0.8888], ["Ti", 0.2036, 0.0196, 0.709], ["Ti", 0.9352, 0.9333, 0.8026], ["O", 0.7945, 0.2917, 0.6881], ["O", 0.8451, 0.6503, 0.6112], ["O", 0.3812, 0.7301, 0.8971], ["O", 0.3886, 0.9353, 0.7874], ["Ti", 0.3774, 0.1202, 0.8932], ["Ti", 0.6853, 0.1282, 0.53], ["O", 0.8634, 0.6492, 0.7796], ["O", 0.1986, 0.0753, 0.7593], ["O", 0.4172, 0.4914, 0.7661], ["O", 0.2114, 0.9404, 0.8481], ["O", 0.4856, 0.3605, 0.5839], ["O", 0.9281, 0.8402, 0.978], ["Ti", 0.824, 0.7794, 0.6464], ["O", 0.3609, 0.4839, 0.528], ["O", 0.8131, 0.796, 0.512], ["O", 0.8784, 0.5403, 0.6912], ["O", 0.0741, 0.294, 0.8127], ["Ti", 0.9868, 0.4195, 0.8069], ["O", 0.3586, 0.8639, 0.9698], ["Ti", 0.9179, 0.6581, 0.8397], ["O", 0.21, 0.4018, 0.5935], ["O", 0.636, 0.0896, 0.4756], ["O", 0.1978, 0.0443, 0.4736], ["O", 0.0596, 0.3322, 0.6635], ["O", 0.8501, 0.4098, 0.6182], ["O", 0.9292, 0.6876, 0.9002], ["Ti", 0.9808, 0.2005, 0.8439], ["Ti", 0.7283, 0.0803, 0.8002], ["O", 0.4535, 0.7308, 0.6893], ["O", 0.086, 0.554, 0.644], ["Ti", 0.8247, 0.5387, 0.7494], ["O", 0.9717, 0.9419, 0.9063], ["Ti", 0.3527, 0.3862, 0.9317], ["Ti", 0.1764, 0.4185, 0.6495], ["O", 0.4495, 0.4482, 0.8924], ["Ti", 0.5659, 0.4558, 0.7651], ["O", 0.5516, 0.2788, 0.6564], ["O", 0.1891, 0.3953, 0.9461], ["O", 0.1719, 0.9495, 0.6228], ["O", 0.5178, 0.1615, 0.9074], ["O", 0.0184, 0.0411, 0.8334], ["O", 0.7337, 0.066, 0.6653], ["O", 0.0485, 0.6926, 0.7212], ["O", 0.1735, 0.6288, 0.5678], ["O", 0.1052, 0.6238, 0.476], ["O", 0.504, 0.1238, 0.7109], ["Ti", 0.043, 0.5532, 0.7052], ["Ga", 0.1704, 0.2696, 0.5644], ["Ti", 0.1357, 0.2499, 0.9347], ["O", 0.0848, 0.6776, 0.9729], ["Ti", 0.4879, 0.4525, 0.6345], ["O", 0.7891, 0.2322, 0.5087], ["O", 0.4967, 0.3694, 0.4817], ["O", 0.9129, 0.1612, 0.6266], ["O", 0.3662, 0.9465, 0.7101], ["Ga", 0.0136, 0.7879, 0.9314], ["O", 0.3684, 0.1146, 0.8365], ["O", 0.7122, 0.6882, 0.6713], ["O", 0.8575, 0.1891, 0.8061], ["O", 0.1874, 0.8603, 0.7009], ["O", 0.0179, 0.778, 0.5607], ["O", 0.7734, 0.0116, 0.5493], ["O", 0.9801, 0.9601, 0.5035], ["Ti", 0.642, 0.1424, 0.9437], ["Ti", 0.1119, 0.9953, 0.8851], ["O", 0.2924, 0.2492, 0.9076], ["O", 0.7861, 0.5998, 0.8545], ["O", 0.4179, 0.1437, 0.6185], ["O", 0.982, 0.2884, 0.9497], ["O", 0.7524, 0.6778, 0.9604], ["O", 0.2787, 0.264, 0.5218], ["O", 0.2256, 0.8029, 0.5029], ["O", 0.6102, 0.9071, 0.7188], ["Ti", 0.4231, 0.3458, 0.5274], ["O", 0.792, 0.9869, 0.8418], ["Ti", 0.3026, 0.0269, 0.6084], ["O", 0.7336, 0.2554, 0.9561], ["O", 0.1576, 0.8481, 0.9161], ["O", 0.7609, 0.8871, 0.6168], ["Ti", 0.7857, 0.6071, 0.914], ["O", 0.534, 0.1902, 0.5412], ["O", 0.3144, 0.0039, 0.5545], ["O", 0.9547, 0.8086, 0.8305], ["O", 0.3879, 0.9094, 0.6303], ["O", 0.7352, 0.0092, 0.9362], ["O", 0.2012, 0.487, 0.7047], ["O", 0.5768, 0.1231, 0.9912], ["O", 0.0541, 0.0245, 0.6831], ["O", 0.8222, 0.4155, 0.7858], ["O", 0.9947, 0.7806, 0.6478], ["O", 0.4279, 0.3274, 0.9726], ["Ga", 0.1114, 0.7073, 0.5242], ["Ti", 0.7861, 0.5406, 0.6405], ["Ti", 0.3995, 0.2156, 0.6805], ["Ti", 0.9459, 0.2863, 0.5076], ["O", 0.6582, 0.5682, 0.7404], ["O", 0.4208, 0.9386, 0.48], ["Ti", 0.6589, 0.2239, 0.7023], ["O", 0.0399, 0.1955, 0.4773], ["O", 0.7091, 0.3476, 0.8811], ["O", 0.6147, 0.4341, 0.8171], ["Ti", 0.3203, 0.862, 0.9136], ["Ga", 0.2641, 0.0208, 0.8044], ["O", 0.7131, 0.1205, 0.7406], ["Ti", 0.0279, 0.8467, 0.7058], ["Ti", 0.3402, 0.8191, 0.6712], ["O", 0.4841, 0.5025, 0.6921], ["O", 0.1679, 0.1498, 0.6001], ["Ti", 0.3503, 0.4405, 0.7181], ["O", 0.6302, 0.5956, 0.4773], ["O", 0.8121, 0.9607, 0.7671], ["O", 0.617, 0.5813, 0.9025], ["Ti", 0.7961, 0.046, 0.6118], ["O", 0.2639, 0.0324, 0.9247], ["O", 0.8264, 0.4705, 0.9386], ["O", 0.0227, 0.9044, 0.7566], ["Ga", 0.5776, 0.6382, 0.6936], ["Ti", 0.1021, 0.7006, 0.617], ["O", 0.6104, 0.3282, 0.7386], ["Ga", 0.2917, 0.5319, 0.5736], ["O", 0.3667, 0.293, 0.7287], ["Ti", 0.2882, 0.9477, 0.504], ["Ga", 0.8408, 0.0208, 0.8938], ["O", 0.9407, 0.4211, 0.4838], ["O", 0.022, 0.2971, 0.554]]}, "definitions": "The barrier for holes is the channel's valence edge less the insulator's, and that for electrons is the insulator's conduction edge less the channel's. By our own rule, the glass's valence edge passes over one filled level for every 20 anions, which in oxides usually puts it 0.2 to 0.7 eV under the highest, and with nitrogen can put it further. Its conduction edge passes over up to as many empty levels that are spread over fewer than ten atoms.", "run_times": ["r²SCAN and HSE06 on the channel's crystal in our DFT code (8 atoms): 279 s on 16 vCPUs (AMD EPYC).", "melt, quench and vibrations of the glass with PET-MAD, 6 runs (116 atoms): 2,723 to 2,980 s each on 4 vCPUs (AMD EPYC).", "r²SCAN relaxation of the glass in our DFT code, 6 runs (116 atoms): 163 to 1,344 s each on 16 vCPUs (AMD EPYC).", "levels of the glass in our DFT code, once with HSE06 and twice with dielectric-dependent PBE0, 6 runs (116 atoms): 419 to 991 s each on 16 vCPUs (AMD EPYC, Intel Xeon).", "melt and quench of the insulator on the channel with PET-MAD, 10 runs (245 atoms): 1,042 to 2,178 s each on 16 vCPUs (AMD EPYC).", "r²SCAN relaxation of the stack in our DFT code, 10 runs (245 atoms): 203 to 602 s each on 16 vCPUs (AMD EPYC, Intel Xeon)."]}